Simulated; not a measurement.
{"formula": "C15H13MnNO5", "space_group": "P-1", "property": "band gap and magnetic moments under pressure", "method": {"name": "r²SCAN+rVV10, from cells of slightly less and more volume with the shape and atoms relaxed, at 0 K", "program": "dft", "known_error": "In our tests of r²SCAN on nine mostly stiff crystals without moments, the gap's dE/d ln V was on average 1.0 eV from the measured one and its dE/dP 7 meV per GPa, though a soft crystal's error per GPa can be many times that, and those tests say nothing of a magnet's slopes."}, "notes": ["The remaining notes are on the crystal's structure and ground state.", "Without a U, the gap in r²SCAN+rVV10 of a compound with moments on an open d shell can be several times too narrow.", "r²SCAN+rVV10 can choose the wrong magnetic order, or give one to a crystal that really has none."], "structure": {"cell": {"a": 7.309, "b": 10.172, "c": 10.779, "alpha": 114.18, "beta": 104.28, "gamma": 96.36}, "sites": [["N", "2i", 0.1793, 0.7281, 0.9227], ["H", "2i", 0.0918, 0.577, 0.4826], ["H", "2i", 0.0222, 0.6849, 0.7185], ["H", "2i", 0.032, 0.7257, 0.4474], ["H", "2i", 0.0802, 0.3127, 0.8097], ["H", "2i", 0.192, -0.005, 0.3389], ["H", "2i", 0.2374, 0.661, 0.4156], ["H", "2i", 0.2513, 0.2883, 0.4607], ["H", "2i", 0.3614, 0.5678, 0.1972], ["H", "2i", 0.2028, 0.3889, 0.0818], ["H", "2i", 0.3585, 0.0496, 0.5938], ["H", "2i", 0.3395, 0.7686, 0.1254], ["H", "2i", 0.3637, 0.5205, 0.6935], ["H", "2i", 0.4299, 0.4304, 0.0641], ["Mn", "1a", 0, 0, 0], ["Mn", "1d", 0.5, 0, 0], ["C", "2i", 0.0342, 0.4811, 0.7414], ["C", "2i", 0.0869, 0.626, 0.4095], ["C", "2i", 0.0731, 0.6327, 0.7854], ["C", "2i", 0.0932, 0.0321, 0.6432], ["C", "2i", 0.1095, -0.0034, 0.4103], ["C", "2i", 0.1096, 0.4307, 0.8409], ["C", "2i", 0.1916, 0.0637, 0.7962], ["C", "2i", 0.2015, 0.0285, 0.552], ["C", "2i", 0.2215, 0.5307, 0.9816], ["C", "2i", 0.2534, 0.6808, 0.0205], ["C", "2i", 0.3083, 0.4779, 0.088], ["C", "2i", 0.3596, 0.3818, 0.4788], ["C", "2i", 0.3682, 0.2326, 0.23], ["C", "2i", 0.4225, 0.5103, 0.6081], ["C", "2i", 0.4368, 0.3709, 0.3698], ["O", "2i", 0.0949, 0.1028, 0.8821], ["O", "2i", 0.2008, 0.1546, 0.1975], ["O", "2i", 0.2146, 0.8724, 0.9632], ["O", "2i", 0.3638, 0.049, 0.8277], ["O", "2i", 0.4803, 0.2047, 0.1559]], "relaxed_in": "r²SCAN+rVV10", "starting_structure": "a measured one from the Crystallography Open Database"}, "values": {"gap_slope_with_pressure_meV_per_GPa": null, "gap_slope_with_log_volume_eV": null, "least_direct_gap_slope_with_log_volume_eV": 2.08, "log_moment_slope_with_log_volume": 0.06, "hydrostatic_bulk_modulus_GPa": 19.6}, "ground_state": {"method": "r²SCAN+rVV10", "program": "dft", "energy_above_hull_meV_per_atom": 205, "band_gap_eV": 1.15, "magnetic_order": "ferrimagnetic"}, "notes_on_the_results": {"notes": ["With 2% less and more volume (steps of 0.02 in ln V), and the shape and atoms relaxed, in the same magnetic order, the pressure changes by +0.42 and −0.36 GPa, which is a bulk modulus of 19.6 GPa. Each 1% of volume changes a by 0.44%, b by 0.37% and c by 0.42%, and the angles too.", "The r²SCAN+rVV10 gap changes by −46 meV when squeezed and by +38 meV when stretched. Those make no single slope, as the bottom of the conduction bands moves to another k-point when squeezed. The squeezed side alone gives a dE/d ln V of 2.31 eV and the stretched side 1.88, and neither counts as a result.", "The least direct gap changes by −40 meV when squeezed and by +44 meV when stretched, so its dE/d ln V is 2.08 eV and its dE/dP is −106.4 meV per GPa.", "The integral of the spin density's size, which is 0.14 μB per atom, changes by −0.11% when squeezed and by +0.11% when stretched, so d ln m/d ln V is 0.06.", "The remaining notes are on the crystal's structure and ground state.", "Its opposed Mn moments are equal, as in an antiferromagnet, and it counts as ferrimagnetic only because no symmetry relates their sites."]}, "run_times": {"this_property": ["r²SCAN+rVV10 relaxation in a fixed cell, 11 runs (70 atoms, 80 k-points, spin-polarised): from 2.1 min (5 steps) to 4.7 min (9 steps) on 16 vCPUs (AMD EPYC), summing to 38 min.", "r²SCAN+rVV10 single point with band energies, 3 runs (70 atoms, 80 k-points, bands at 69 k-points, spin-polarised): 87 to 95 s each on 16 vCPUs (AMD EPYC), summing to 4.5 min.", "Together these used 11 vCPU-hours."]}}